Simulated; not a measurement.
{"compound": "C7H20BNSi", "formula": "C7H20BNSi", "g_per_mol": 157.1, "smiles": "[BH3-][N+]1([Si](C)(C)C)CCCC1", "crystal": "The start is a measured structure (at 100 K, Jaganyi et al., 2007, doi:10.1107/S1600536807019344; COD 2213405). As it's used here, it's in P2_1/c and is made of molecules, with 4 C7H20BNSi in a primitive cell.", "method": "Plane-wave PAW DFT in VASP 6.6.1, at 520 eV, without spin–orbit coupling. rev-vdW-DF2 relaxed the crystal, with its cell and in its starting symmetry unless a mode at Γ proved clearly unstable, and the free molecule. r²SCAN-D4, r²SCAN+rVV10 and, in all but the dearest crystals, PBE0-D4 are single points on those structures. The compound is taken to stay this crystal and to evaporate whole: melting, other crystal forms, the loss of a ligand and decomposition weren't calculated, so a value doesn't show that it can be sublimed. Each molecule is in a cube that keeps it over 9 Å from its images, with a dipole correction. The crystal's k-mesh is 2×2×2 for its energies, in a primitive cell of 8.5×10.2×11.6 Å, and repeats over at least 10.5 Å for its relaxation. PBE0's exact exchange is cut off at 7 Å in both phases. No larger or smaller molecule was tried in the vapour. Every method shares rev-vdW-DF2's harmonic vibrations. The crystal has no thermal expansion or disorder, which overstates the entropy of sublimation and the pressure. The gas is ideal, with one conformer and any mirror image. Above its melting point the real pressure is the liquid's, which is lower. The vibrations come from finite differences, of 0.007 Å in the gas and 0.007 Å in the crystal, in a cell of 240 atoms at one k-point, with Phonopy and no dipole–dipole correction. Imaginary modes count as real, and none as under 8 cm⁻¹. By our own approximation, each group that can turn has a weak further spring, so that its entropy tends to a free rotor's and doesn't grow without limit.", "known_errors": ["In a check against measurements, rev-vdW-DF2 met our marks for enthalpies and temperatures, but missed our mark for changes between like compounds. They're mostly halides, carbonyls, cyclopentadienyls and β-diketonates, with no amide or alkoxide. Some vibrations, single points and gases' shapes were redone after its first scores.", "On 69 measured crystals the enthalpy's mean error was 13% in rev-vdW-DF2, 13% in r²SCAN-D4, 19% in r²SCAN+rVV10 and 11% in PBE0-D4, with biases of +8%, +3%, +17% and +3%. Part of that is the measurements', as two of one compound differ by 13% on average, in the 39 that have several. In rev-vdW-DF2 the change between 92 like pairs was off by 14 kJ/mol (81% of its mean size), with the right sign in 40 of the 53 changes of 10 kJ/mol or more.", "On 29, the kelvins at which a measured pressure is reached were off by 8%, 12%, 8% and 12%, in that order of methods, and the pressures by a mean 1.0, 1.6, 1.0 and 1.7 powers of ten. For the 16 metal-organics, hypothetical packings included, log10 of the calculated pressure over the measured one averaged +1.2, +1.9, +0.1 and +2.4, and 9 M(acac)3's entropies of sublimation were 12 to 20% too high, which r²SCAN+rVV10's high enthalpies offset.", "Hypothetical packings were off by 24% in 25 enthalpies and 15% in 6 temperatures, in rev-vdW-DF2. The worst temperature, ZrBr4's, was off by -44%.", "A second DFT program, our DFT code, repeated 44 early crystals' static energies on the same structures. It differed by a mean 1.5% in r²SCAN+rVV10, but was always lower in rev-vdW-DF2: by 4 to 7% for compounds with carbon, and by up to 18% for halides.", "In small crystals, 680 eV (six tested) or finer grids (five) moved the static energies by 0.6% at most. Another 3 Å on the least vacuum and the mesh's least repeat (eleven) moved them by up to 0.3%, or 2% in SbI3. A larger cell for the vibrations moved six crystals' entropies by up to 1.6%, and their lowest optical modes by up to 7%, but in 39 whose first cell had forces of over 0.04 eV/Å it moved the entropy by up to 6%, and in 17 of those a low mode by 10 to 58%. ", "For a random 30 early molecules of over 35 atoms, a longer search of the gas's shapes, from another seed, gained at most 0.6 kJ/mol (0.3% of the static energy). "], "spin": {"net_unpaired_electrons": "0", "about": "No other spin of the crystal's own molecule was calculated."}, "sublimation": [{"change": "C7H20BNSi, crystal → C7H20BNSi, gas", "static_energy_kJ_per_mol": {"rev-vdW-DF2": 102.8, "r²SCAN-D4": 90.4, "r²SCAN+rVV10": 100.5, "PBE0-D4": 88.0, "range": "14.8 kJ/mol, 16% of their mean size"}, "enthalpy_at_298_K_kJ_per_mol": {"rev-vdW-DF2": 98.0, "r²SCAN-D4": 85.6, "r²SCAN+rVV10": 95.7, "PBE0-D4": 83.1, "range": "14.9 kJ/mol, 16% of their mean size"}, "entropy_at_298_K_and_1_bar_J_per_mol_K": 210, "zero_point_change_kJ_per_mol": -3.6}], "vapour_pressure_over_the_crystal": {"°C": [25, 50, 100, 150], "log10_Pa": {"r²SCAN-D4": [1.0, 2.2, 4.0, 5.4], "r²SCAN+rVV10": [-0.8, 0.5, 2.6, 4.1], "PBE0-D4": [1.4, 2.6, 4.3, 5.7]}, "K_at_which_it_is_133_Pa_(1_Torr)": {"rev-vdW-DF2": 370, "r²SCAN-D4": 322, "r²SCAN+rVV10": 361, "PBE0-D4": 313, "range": "57 K, 17% of their mean size"}}, "parts_of_the_first_static_energy_kJ_per_mol": {"parting_the_rigid_molecules_in_rev-vdW-DF2": 105.6, "their_relaxing_in_the_gas_in_rev-vdW-DF2": -2.8, "the_D4_term_of_r²SCAN-D4": 48.9, "the_D4_term_of_PBE0-D4": 79.3}, "in_rev-vdW-DF2": {"mean_bonds_Å": {"measured": {"B–N": 1.635, "Si–C": 1.857, "Si–N": 1.83}, "relaxed_crystal": {"B–N": 1.628, "Si–C": 1.872, "Si–N": 1.847}, "gas": {"B–N": 1.648, "Si–C": 1.873, "Si–N": 1.84}}, "crystal": {"density_g_per_cm3": 1.074, "short_contacts_between_molecules_Å": {"H···H": 2.16, "C···H": 2.86, "B···H": 3.02}, "lowest_optical_modes_at_Γ_cm-1": "27 34 41 48 53 56 65 66 66 68 71 76", "space_group": "P2_1/c", "hall_symbol": "-P 2ybc", "cell_Å_and_degrees": [8.533, 10.194, 12.428, 90.0, 115.959, 90.0], "fractional_sites": "Si 0.7982 0.2302 0.1649; N 0.5606 0.2516 0.1097; C 0.3312 0.3539 0.1455; C 0.3036 0.2034 0.1366; C 0.5161 0.3758 0.1565; C 0.4806 0.1474 0.1561; C 0.8363 0.0823 0.0904; C 0.8967 0.2041 0.3310; C 0.8899 0.3845 0.1341; B 0.4731 0.2540 0.9641; H 0.4693 0.1411 0.9300; H 0.5660 0.3229 0.9351; H 0.3263 0.3005 0.9267; H 0.2334 0.4032 0.0657; H 0.3223 0.3938 0.2249; H 0.2669 0.1661 0.2056; H 0.2016 0.1754 0.0482; H 0.5267 0.4605 0.1054; H 0.6093 0.3883 0.2516; H 0.4738 0.0546 0.1093; H 0.5630 0.1347 0.2528; H 0.7725 0.9943 0.1047; H 0.7863 0.0971 0.9933; H 0.9776 0.0627 0.1280; H 0.0399 0.2043 0.3643; H 0.8598 0.1095 0.3558; H 0.8635 0.2827 0.3783; H 0.0318 0.3850 0.1905; H 0.8663 0.3919 0.0400; H 0.8354 0.4728 0.1563"}, "gas": {"C7H20BNSi": {"search": "The learned potential OrbMol-v2 relaxed 16 shaken starts, with any groups turned, and no other isomer tried. DFT relaxed the shape that it has in the crystal's start, and the potential's lowest. They ended within 0.3 kJ/mol.", "dipole_D": 4.54, "symmetry_within_0.3_Å": {"symmetry_number": 1, "is_chiral": true}, "lowest_modes_cm-1": "64 115 125 131 146 163 174 187 203 219 230 256", "structure_Å": "Si 0.803 -0.650 -0.846; N -0.377 0.387 0.111; C -0.909 1.615 2.097; C -1.930 0.457 1.978; C 0.264 1.173 1.219; C -1.401 -0.442 0.841; C 1.935 -1.518 0.384; C 1.824 0.444 -1.960; C -0.165 -1.946 -1.785; B -1.135 1.388 -0.956; H -1.401 0.706 -1.935; H -0.349 2.283 -1.216; H -2.149 1.798 -0.420; H -1.339 2.546 1.706; H -0.585 1.791 3.132; H -2.004 -0.120 2.912; H -2.929 0.842 1.741; H 0.838 2.003 0.788; H 0.941 0.514 1.790; H -2.175 -0.750 0.127; H -0.916 -1.344 1.255; H 2.526 -2.274 -0.161; H 2.650 -0.831 0.862; H 1.387 -2.049 1.178; H 2.308 1.257 -1.398; H 1.210 0.898 -2.749; H 2.619 -0.160 -2.428; H 0.538 -2.544 -2.388; H -0.690 -2.639 -1.110; H -0.901 -1.493 -2.463"}}}, "run_times": ["r²SCAN single point on a molecule, to choose its spin, in VASP (30 atoms): 48 s on 16 vCPUs (AMD EPYC).", "rev-vdW-DF2 relaxation of a crystal and its cell in VASP (120 atoms): 285 s on 16 vCPUs (AMD EPYC).", "rev-vdW-DF2 force constants of a crystal by finite differences in VASP, 4 runs (240 atoms): 2,333 to 4,181 s each on 32 vCPUs (AMD EPYC).", "phonons and free energies from the force constants, in Phonopy (120 atoms): 5 s on 4 vCPUs (AMD EPYC).", "single points on a crystal, up to r²SCAN+rVV10, in VASP (120 atoms): 270 s on 16 vCPUs (Intel Xeon).", "single points on a crystal, up to PBE0, in VASP (120 atoms): 1,622 s on 16 vCPUs (Intel Xeon).", "rev-vdW-DF2 single point on a molecule in its crystal's shape, in VASP (30 atoms): 116 s on 16 vCPUs (AMD EPYC).", "a search of a molecule's shapes, with the learned potential OrbMol-v2 (30 atoms): 21 s on 8 vCPUs (Intel Xeon).", "rev-vdW-DF2 relaxation of a molecule in VASP, 2 runs (30 atoms): 190 to 292 s each on 16 vCPUs (AMD EPYC).", "rev-vdW-DF2 force constants of a molecule by finite differences in VASP, 4 runs (30 atoms): 1,255 to 1,704 s each on 16 vCPUs (AMD EPYC, Intel Xeon).", "single points on a molecule, up to r²SCAN+rVV10, in VASP (30 atoms): 201 s on 16 vCPUs (AMD EPYC).", "single points on a molecule, up to PBE0, in VASP (30 atoms): 139 s on 16 vCPUs (AMD EPYC)."]}